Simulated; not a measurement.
{"formula": "CrV3(PO4)6", "space_group": "R3", "property": "surface energy and band edges", "of": {"face": "(1 0 -1 1)", "terminations": ["O, with O at 0.11 Å, O at 0.21 Å and V at 0.38 Å beneath it as cut", "PO, with O at 0.15 Å beneath it as cut"]}, "method": {"name": "r²SCAN+U (U = 1 eV on Cr and 1 eV on V) on a slab", "program": "dft"}, "notes": ["The cut breaks 6.4 V–O (1.83 to 1.88 Å) and 3.2 P–O (1.53 to 1.55 Å) bonds per nm², for the two new faces together.", "The slab's two sides differ, so its energy and stress are their means, and any pair of numbers is in the order of the terminations.", "With a U, the d or f electrons at a face may have several states, and no other was sought.", "The slab is bare and stoichiometric. A learned potential (PET-OMat) chose its cut and starting positions, from which r²SCAN+U relaxed it, with its middle held.", "The remaining notes are on the crystal's structure and ground state.", "In our tests on oxides, the gap in r²SCAN with a U missed measured ones by 0.5 eV on average, and was about as often too wide as too narrow.", "r²SCAN+U can choose the wrong magnetic order, or give one to a crystal that really has none."], "caution": "Some of these results are doubtful; see the notes after them.", "values": {"mean_surface_energy_J_per_m2": null, "ionisation_energy_eV": null, "electron_affinity_eV": null}, "structure": {"cell": {"a": 8.3, "c": 21.454}, "sites": [["Cr", "3a", 0, 0, 0.0016], ["V", "3a", 0, 0, 0.2211], ["V", "3a", 0, 0, 0.4983], ["V", "3a", 0, 0, 0.7168], ["P", "9b", 0.0038, 0.2824, 0.108], ["P", "9b", -0.0023, 0.7198, 0.6093], ["O", "9b", -0.0112, 0.8136, 0.549], ["O", "9b", 0.064, 0.2099, 0.7634], ["O", "9b", 0.0023, 0.8226, 0.2695], ["O", "9b", 0.0708, 0.218, 0.0538], ["O", "9b", 0.1444, 0.4915, 0.1174], ["O", "9b", 0.1864, 0.7409, 0.6164], ["O", "9b", 0.1557, 0.4753, 0.8352], ["O", "9b", 0.192, 0.7315, 0.3313]], "relaxed_in": "r²SCAN+U (U = 1 eV on Cr and 1 eV on V)", "starting_structure": "a calculated one from the Materials Project", "slab": {"atoms": 102, "thickness_A": 20.4, "surface_cell": {"a": 8.3, "b": 8.61, "gamma": 118.8}}}, "ground_state": {"method": "r²SCAN+U", "program": "dft", "energy_above_hull_meV_per_atom": 36, "magnetic_order": "ferromagnetic", "kind_of_order_is_decided_in_this_method": false}, "notes_on_the_results": {"notes": ["The slab, or the cell that it's set against, may not have kept the crystal's state of spins and orbitals. So its figures are unreliable, and none is given as a value.", "The remaining notes are on the crystal's structure and ground state.", "The magnetic order is undecided, since the lowest states are too close to rank with confidence. The spins lie 8.3 Å or more apart and hardly couple, so they would be paramagnetic at all but the lowest temperatures."], "on_the_method": {"known_error": "None applies, since it gives no value."}}, "run_times": {"this_property": ["The learned potential PET-OMat, first guess at the structure, which DFT may not use (34 atoms): 12 s on 4 vCPUs (Intel Xeon).", "The learned potential PET-OMat, screening and relaxations of candidate slabs, 5 runs: from 9 s (at most 96 atoms) to 25 min (at most 200 atoms, 11 faces) on 16 vCPUs, summing to 41 min.", "r²SCAN+U single point, 25 runs (spin-polarised): from 41 s (68 atoms, 4 k-points, cell with vacuum) to 28 min (170 atoms, 12 k-points, cell with vacuum) on 16 vCPUs, summing to 3.4 h.", "r²SCAN+U single point, 3 runs (170 atoms, 35 k-points, spin-polarised, cell with vacuum): 16 to 45 min each on 32 vCPUs, summing to 81 min.", "r²SCAN+U relaxation in a fixed cell, 9 runs (spin-polarised, cell with vacuum): from 3.1 min (68 atoms, 9 k-points, 7 steps) to 30 min (102 atoms, 25 k-points, 8 steps) on 16 vCPUs, summing to 1.8 h.", "r²SCAN+U relaxation in a fixed cell (170 atoms, 20 k-points, spin-polarised, cell with vacuum, 10 steps): 32 min on 32 vCPUs (Intel Xeon).", "r²SCAN+U single point with band energies, 4 runs (spin-polarised): from 23 s (34 atoms, 4×4×4 k-mesh, bands at 1 k-point) to 28 min (170 atoms, 12 k-points, bands at 17 k-points, cell with vacuum) on 16 vCPUs, summing to 45 min.", "r²SCAN+U single point with band energies (34 atoms, 16 k-points, bands at 1 k-point, spin-polarised): 27 s on 4 vCPUs (Intel Xeon).", "r²SCAN+U single point with band energies (170 atoms, 35 k-points, bands at 17 k-points, spin-polarised, cell with vacuum): 25 min on 32 vCPUs (Intel Xeon).", "HSE06 single point with band energies (34 atoms, 16 k-points, bands at 5 k-points, spin-polarised): 1.8 min on 16 vCPUs (AMD EPYC).", "HSE06 single point, 4 runs (spin-polarised, cell with vacuum): from 4.3 min (68 atoms, 4 k-points) to 33 min (102 atoms, 6 k-points) on 16 vCPUs, summing to 68 min.", "Together these used 198 vCPU-hours.", "These runs were for 5 cuts of its faces together."]}}